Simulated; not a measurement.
{"material": "amorphous SiO₂/largely crystalline HfO₂ with an oxide layer of 50% Dy and 50% Ge", "family": "dipole layers between amorphous silica and largely crystalline hafnia", "design": {"dopant": "Ge", "codopant": "Dy", "share": 50}, "added_cations_1e14_per_cm2": {"Dy": 3.63, "Ge": 3.63}, "method": "Learned potentials made this structure. NEP89 quenched the two films, and PET-MAD relaxed them, and then, with every mass set to 25 u, melted the middle of the stack at 5000 K, held it at 3200 K for 4.5 ps, cooled it to 1400 K in 9 ps and then to 100 K, and relaxed it. r²SCAN in our DFT code at 500 eV (PAW, Γ point, dipole correction) then relaxed it for up to 12 steps, towards 0.12 eV/Å. Atoms tagged 0 stayed where the potentials put them, and those tagged 2 moved as one body. The undoped stacks' and crystalline oxides' values were calculated beforehand in our DFT code, with the same PAW files. A threshold shift is the vacuum step of a blank, which is the same stack with a layer of HfO₂, less this stack's. The learned potential is poor for open 4f shells, so it melted Y in place of Dy, and only the DFT relaxation tells the two apart. There Dy is trivalent, with its 4f electrons held in the core, so their levels are left out of the gap.", "check_against_measurements": "This method missed its check: for six elements, differences between mean shifts were 0.32 V off, where 0.25 was allowed and predicting no change gives 0.44. That supports a large change's direction, and not its size. The other quantities are unchecked. Measured with Dy alone, in other stacks: about −0.25 V from a 1 nm cap, of which an unknown share reached the interface (Van Elshocht et al., Journal of Vacuum Science and Technology B 27, 209, 2009). No measured shift was compared for Ge.", "limits": "There is no silicon channel, gate metal or fixed charge, and the layer was put at the interface by hand. The potentials have no explicit long-range electrostatics. PET-MAD's energies favour large dipoles more than r²SCAN's do, so it probably exaggerates differences between layers. The slab's free faces can set its gap. The melt's height is fixed by an assumed volume for each oxide, which the added thickness mostly repeats.", "note": "This is one small glass. Its step scatters from glass to glass by 0.6 to 1.2 V, depending on the layer, so only the mean of many is a prediction. A state's shares are as our DFT code divides it among the atoms, and another division would give other shares.", "caution": "Some of these results are doubtful; see the notes after them.", "zero_of_the_shifts": "The blank only adds HfO₂ to HfO₂, which should shift nothing, yet its vacuum step lies 0.26 ± 0.05 V from that of the stack with no layer, for an unknown cause. So the zero of these shifts is unsure by about that much, and those from the blank were mostly more negative than the measured ones. This layer's mean shift is negative from the blank and positive from the stack with no layer, so the calculation doesn't show which way it moves a threshold.", "threshold_shift_of_all_cells_V": {"mean": -0.188, "standard_error": 0.068, "cells": 127, "mean_from_the_stack_with_no_layer": 0.074}, "r2SCAN": {"vacuum_step_hafnia_less_silica_eV": -0.277, "slab_gap_eV": 3.87, "highest_filled_state_shares": {"O": 0.94, "Si": 0.0, "Hf": 0.05, "Dy": 0.0, "Ge": 0.0}, "lowest_empty_state_shares": {"O": 0.62, "Si": 0.15, "Hf": 0.03, "Dy": 0.04, "Ge": 0.16}, "threshold_shift_V": -1.35, "largest_force_left_eV_per_angstrom": 1.288, "dopants": {"Dy": {"effective_coordination_number": 5.13, "oxygen_bond_angstrom": 2.259, "share_of_its_oxygens_on_Si": 0.4, "share_of_its_oxygens_on_Hf": 0.5}, "Ge": {"effective_coordination_number": 4.06, "oxygen_bond_angstrom": 1.763, "share_of_its_oxygens_on_Si": 0.38, "share_of_its_oxygens_on_Hf": 0.31}}, "Si_O_Si_bridges": 40, "oxygens_on_one_Si": 16, "O_O_bonds": 0}, "structure_from_the_learned_potentials": {"cell_angstrom": [10.5, 10.5, 29.0], "elements": "O O O Si O Si Si Si O O O O O O Si O Si Si O O O O O O Si O Si O O Si Si Si O Si O O O Si Si O O O O O O O O Si O O O Si O Si O O O O O O Si O Si O Si O Si O Si O Si O O O O O O O Hf O O O O O O Hf Hf Hf O Hf O Hf O O Hf O O O O O O O O O O Hf O O Hf O O O O Hf O Hf Hf O O O O Hf O Hf O O Hf O O O Hf Hf O O Hf Hf Hf Hf O Hf Hf O O Hf O Dy O O Dy Dy O O O Ge Dy O Ge O O O Ge O O O O Ge", "tags": "1010001111111110011110001100010101011111001110111010111000000010011100001121121121221222111112221212112112221122111122222121122111112122222122211111111111111111111111", "positions_angstrom": [[4.092, 6.298, 10.393], [4.009, 0.845, 5.665], [9.792, 5.738, 15.75], [4.506, 9.771, 5.78], [3.148, 3.468, 6.132], [2.521, 4.906, 6.729], [2.882, 5.446, 9.643], [8.436, 2.993, 8.974], [4.216, 1.11, 13.122], [7.736, 4.941, 13.784], [1.498, 1.967, 10.993], [8.823, 6.326, 18.014], [1.496, 6.943, 12.435], [1.179, 1.159, 13.445], [4.559, 2.467, 12.221], [4.399, 2.02, 8.025], [7.486, 9.611, 5.971], [5.276, 2.896, 9.166], [5.082, 9.494, 12.007], [5.834, 3.23, 12.789], [7.282, 0.594, 11.619], [7.993, 0.663, 5.83], [10.472, 0.589, 6.214], [8.596, 8.468, 5.557], [6.491, 9.713, 11.254], [7.031, 6.226, 10.476], [9.773, 7.464, 6.113], [3.448, 8.718, 5.069], [9.188, 4.302, 8.242], [3.769, 10.058, 12.753], [3.411, 1.947, 6.728], [8.184, 7.364, 10.803], [0.634, 7.739, 5.223], [1.913, 3.427, 11.577], [2.069, 1.305, 7.386], [0.63, 8.355, 10.269], [7.808, 7.816, 16.023], [1.18, 0.661, 11.867], [0.673, 6.947, 11.077], [8.918, 2.79, 10.521], [2.666, 6.396, 6.021], [0.243, 10.16, 8.61], [8.672, 8.353, 9.596], [4.786, 2.277, 10.62], [1.417, 6.076, 9.888], [9.349, 5.873, 6.04], [6.027, 9.807, 9.707], [9.165, 7.009, 16.548], [9.54, 6.611, 11.371], [8.902, 1.745, 8.108], [6.851, 2.661, 8.931], [9.834, 4.478, 6.754], [5.431, 4.554, 9.217], [5.961, 2.092, 16.297], [2.721, 3.996, 10.3], [1.863, 9.152, 6.909], [10.144, 7.732, 7.69], [6.03, 9.548, 5.198], [9.42, 3.087, 5.948], [0.948, 4.583, 6.903], [9.185, 1.55, 6.508], [3.348, 5.159, 8.086], [5.592, 6.115, 9.689], [7.209, 9.273, 7.534], [2.166, 7.961, 5.794], [3.167, 3.252, 12.672], [10.168, 8.683, 9.014], [6.05, 2.551, 17.938], [1.078, 0.036, 7.27], [4.611, 9.432, 7.378], [5.838, 8.989, 8.332], [5.655, 7.423, 8.721], [8.448, 0.876, 20.206], [7.006, 0.931, 15.911], [1.744, 4.349, 23.879], [6.02, 6.101, 18.489], [0.788, 2.47, 18.301], [4.183, 0.84, 23.929], [1.571, 9.21, 16.565], [5.852, 9.522, 18.193], [1.779, 2.602, 21.922], [3.565, 2.651, 18.373], [1.743, 0.849, 23.875], [6.996, 7.843, 23.88], [0.683, 0.86, 20.352], [5.621, 4.343, 22.406], [0.372, 4.345, 22.403], [8.289, 6.092, 23.503], [8.402, 8.057, 20.001], [7.339, 2.602, 19.745], [3.798, 6.012, 17.632], [1.814, 6.109, 19.87], [3.204, 7.689, 19.808], [4.186, 4.342, 23.93], [5.62, 0.841, 22.407], [9.433, 0.845, 23.931], [8.694, 2.446, 18.18], [1.781, 9.593, 21.921], [3.272, 9.355, 17.889], [9.436, 4.344, 23.929], [0.165, 2.882, 15.237], [0.731, 7.812, 20.294], [9.752, 2.596, 22.113], [1.17, 5.756, 17.928], [8.523, 10.073, 18.043], [8.287, 9.592, 23.505], [9.757, 9.597, 22.116], [4.504, 2.592, 22.116], [9.928, 0.94, 18.77], [0.748, 9.863, 18.289], [7.031, 6.094, 21.92], [9.755, 6.094, 22.11], [3.122, 0.686, 19.851], [7.297, 9.648, 19.791], [5.858, 7.945, 20.26], [7.572, 6.302, 19.77], [8.286, 2.594, 23.506], [4.505, 9.591, 22.113], [7.032, 9.588, 21.922], [6.995, 4.346, 23.876], [1.745, 7.842, 23.873], [8.142, 9.77, 16.182], [1.782, 6.09, 21.917], [1.967, 9.456, 19.824], [5.916, 3.51, 15.521], [4.506, 6.091, 22.113], [0.37, 0.847, 22.406], [5.843, 0.911, 20.065], [3.189, 4.557, 19.9], [5.812, 4.059, 20.23], [2.068, 2.637, 19.799], [4.719, 4.341, 18.625], [9.437, 7.842, 23.926], [8.358, 4.418, 19.815], [0.372, 7.843, 22.401], [5.624, 7.841, 22.406], [3.036, 6.091, 23.502], [3.035, 2.593, 23.504], [4.185, 7.841, 23.93], [4.774, 7.782, 18.567], [3.037, 9.59, 23.504], [7.029, 2.592, 21.923], [6.992, 0.842, 23.876], [4.51, 0.741, 18.426], [1.699, 0.47, 15.876], [9.786, 4.582, 13.883], [10.125, 0.248, 11.544], [2.507, 4.465, 15.564], [9.883, 4.301, 18.145], [3.206, 6.964, 13.721], [0.648, 4.372, 20.22], [2.3, 7.33, 15.759], [9.053, 2.215, 13.212], [2.346, 5.795, 16.626], [2.603, 2.261, 15.148], [0.751, 4.202, 12.306], [8.803, 1.444, 11.638], [4.473, 1.39, 16.31], [7.405, 8.449, 11.739], [2.433, 10.14, 11.772], [6.116, 4.492, 14.008], [4.911, 5.712, 13.942], [3.448, 9.091, 13.97], [10.202, 8.299, 16.471], [9.524, 10.488, 14.98], [10.184, 1.45, 14.394]]}, "structure_after_r2SCAN": {"cell_angstrom": [10.5, 10.5, 29.0], "elements": "O O O Si O Si Si Si O O O O O O Si O Si Si O O O O O O Si O Si O O Si Si Si O Si O O O Si Si O O O O O O O O Si O O O Si O Si O O O O O O Si O Si O Si O Si O Si O Si O O O O O O O Hf O O O O O O Hf Hf Hf O Hf O Hf O O Hf O O O O O O O O O O Hf O O Hf O O O O Hf O Hf Hf O O O O Hf O Hf O O Hf O O O Hf Hf O O Hf Hf Hf Hf O Hf Hf O O Hf O Dy O O Dy Dy O O O Ge Dy O Ge O O O Ge O O O O Ge", "tags": "1010001111111110011110001100010101011111001110111010111000000010011100001121121121221222111112221212112112221122111122222121122111112122222122211111111111111111111111", "positions_angstrom": [[4.115, 6.317, 10.412], [4.009, 0.845, 5.665], [10.012, 5.682, 15.372], [4.506, 9.771, 5.78], [3.148, 3.468, 6.132], [2.521, 4.906, 6.729], [2.912, 5.464, 9.626], [8.421, 2.996, 8.959], [4.343, 1.193, 12.959], [7.817, 5.144, 13.356], [1.475, 1.982, 10.736], [9.289, 6.403, 17.621], [1.574, 6.977, 12.362], [1.253, 1.254, 13.185], [4.585, 2.577, 12.101], [4.399, 2.02, 8.025], [7.486, 9.611, 5.971], [5.29, 2.93, 9.098], [5.04, 9.336, 12.173], [5.808, 3.403, 12.656], [7.238, 0.53, 11.664], [7.993, 0.663, 5.83], [10.472, 0.589, 6.214], [8.596, 8.468, 5.557], [6.437, 9.651, 11.312], [7.061, 6.219, 10.448], [9.773, 7.464, 6.113], [3.448, 8.718, 5.069], [9.188, 4.302, 8.242], [3.718, 10.223, 12.671], [3.411, 1.947, 6.728], [8.204, 7.348, 10.811], [0.634, 7.739, 5.223], [1.908, 3.403, 11.396], [2.069, 1.305, 7.386], [0.648, 8.339, 10.236], [8.25, 7.866, 15.622], [1.177, 0.694, 11.649], [0.702, 6.929, 11.044], [8.778, 2.75, 10.524], [2.666, 6.396, 6.021], [0.243, 10.16, 8.61], [8.672, 8.367, 9.615], [4.85, 2.284, 10.536], [1.447, 6.079, 9.842], [9.349, 5.873, 6.04], [5.937, 9.739, 9.771], [9.586, 7.06, 16.138], [9.574, 6.605, 11.339], [8.902, 1.745, 8.108], [6.842, 2.724, 8.755], [9.834, 4.478, 6.754], [5.431, 4.587, 9.192], [6.158, 2.275, 15.881], [2.819, 3.988, 10.201], [1.863, 9.152, 6.909], [10.144, 7.732, 7.69], [6.03, 9.548, 5.198], [9.42, 3.087, 5.948], [0.948, 4.583, 6.903], [9.185, 1.55, 6.508], [3.348, 5.159, 8.086], [5.618, 6.12, 9.687], [7.209, 9.273, 7.534], [2.166, 7.961, 5.794], [3.118, 3.222, 12.542], [10.163, 8.689, 9.017], [6.379, 2.602, 17.524], [1.078, 0.036, 7.27], [4.611, 9.432, 7.378], [5.838, 8.989, 8.332], [5.655, 7.423, 8.721], [8.877, 0.926, 19.695], [7.14, 1.113, 15.421], [2.16, 4.432, 23.393], [6.453, 6.199, 18.083], [1.207, 2.537, 17.772], [4.599, 0.922, 23.443], [1.926, 9.284, 16.013], [6.323, 9.568, 17.529], [2.195, 2.685, 21.437], [3.956, 2.725, 18.012], [2.159, 0.932, 23.39], [7.412, 7.926, 23.394], [1.069, 0.971, 19.839], [6.037, 4.426, 21.92], [0.788, 4.428, 21.918], [8.705, 6.175, 23.018], [8.75, 8.085, 19.598], [7.78, 2.643, 19.249], [4.304, 6.046, 17.064], [2.152, 6.169, 19.385], [3.545, 7.725, 19.166], [4.602, 4.424, 23.444], [6.036, 0.924, 21.921], [9.85, 0.927, 23.446], [9.065, 2.436, 17.633], [2.197, 9.676, 21.436], [3.685, 9.505, 17.352], [9.852, 4.426, 23.444], [0.256, 2.945, 15.046], [1.123, 7.895, 19.827], [10.168, 2.679, 21.628], [1.588, 5.794, 17.442], [8.937, 10.074, 17.562], [8.703, 9.674, 23.019], [10.173, 9.68, 21.63], [4.92, 2.674, 21.63], [10.357, 0.966, 18.226], [1.164, 9.861, 17.812], [7.447, 6.177, 21.435], [10.171, 6.177, 21.624], [3.519, 0.73, 19.417], [7.713, 9.694, 19.315], [6.145, 8.18, 19.746], [8.041, 6.281, 19.294], [8.702, 2.676, 23.021], [4.922, 9.673, 21.628], [7.448, 9.671, 21.437], [7.411, 4.428, 23.391], [2.161, 7.925, 23.387], [8.058, 9.835, 15.879], [2.198, 6.173, 21.432], [2.38, 9.495, 19.328], [6.164, 3.796, 15.312], [4.922, 6.174, 21.628], [0.786, 0.93, 21.92], [6.254, 0.922, 19.576], [3.601, 4.701, 19.409], [6.277, 4.159, 19.754], [2.414, 2.736, 19.333], [5.134, 4.426, 18.18], [9.853, 7.925, 23.44], [8.829, 4.404, 19.271], [0.789, 7.926, 21.916], [6.04, 7.924, 21.921], [3.453, 6.174, 23.016], [3.452, 2.676, 23.019], [4.602, 7.924, 23.444], [5.186, 7.855, 18.025], [3.453, 9.673, 23.018], [7.445, 2.675, 21.438], [7.409, 0.925, 23.391], [4.87, 0.833, 18.006], [1.455, 0.664, 15.553], [9.805, 4.466, 13.576], [10.123, 0.242, 11.381], [2.769, 4.47, 15.189], [10.27, 4.298, 17.46], [3.497, 7.309, 13.25], [1.063, 4.419, 19.749], [2.756, 7.377, 15.314], [9.175, 2.18, 13.166], [2.788, 5.857, 16.17], [2.714, 2.373, 14.885], [0.732, 4.269, 11.968], [8.777, 1.394, 11.657], [4.654, 1.596, 15.877], [7.385, 8.399, 11.755], [2.508, 10.233, 11.538], [6.228, 4.723, 13.768], [5.039, 5.95, 13.692], [3.132, 9.498, 14.005], [10.793, 8.153, 15.997], [9.498, 10.404, 14.65], [10.415, 1.346, 14.397]]}, "notes_on_the_results": {"known_limit": "Where our DFT code holds a lanthanide's 4f shell in the core, it uses pslibrary's PAW files with an added f projector. That projector was set by agreement with VASP, so a repeat in VASP isn't wholly independent. "}, "run_times": ["melt and quench of 2 cells with the learned potential PET-MAD, 64 runs (166 atoms): 1,964 to 5,375 s each on 4 vCPUs (AMD EPYC, Intel Xeon).", "r²SCAN relaxation in our DFT code, 128 runs (166 atoms): 105 to 1,311 s each on 16 vCPUs (AMD EPYC, Intel Xeon).", "HSE06 single point in our DFT code, 4 runs (166 atoms): 472 to 553 s each on 16 vCPUs (AMD EPYC)."]}